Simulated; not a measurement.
{"formula": "Nb3RuPt2", "space_group": "Pmma", "property": "electric field gradients and quadrupole couplings", "method": {"name": "r²SCAN", "program": "dft", "known_error": "These runs use the DFT code's usual PAW data, as the ground state did."}, "notes": ["The gradients are for atoms at rest. Vzz is the tensor's principal value of largest size. A coupling is the size of eQVzz/h, for the isotope's tabulated quadrupole moment Q (Stone, IAEA, INDC(NDS)-0833, 2021). A site's number counts its element's sites in the structure's order.", "Spin–orbit coupling is left out, which can move the gradients at and beside Pt. In our tests it moved some heavy elements' by next to nothing, and Bi's in Bi₂Se₃ by over half.", "We haven't compared a gradient at Pt with measurement, so the known error doesn't cover it.", "The gradients are those of the magnetic state, whose order, uneven filling of the orbitals or slight distortion can give a site a gradient or an asymmetry that the structure's symmetry forbids. Where it makes a site's atoms differ, the largest is given. An NQR line leaves out the hyperfine field of that order, which would split it."], "caution": "Some of these results are doubtful; see the notes after them.", "structure": {"cell": {"a": 13.837, "b": 2.827, "c": 4.956}, "sites": [["Nb", "2e", 0.25, 0, 0.1959], ["Nb", "4i", 0.0916, 0, 0.8121], ["Ru", "2f", 0.25, 0.5, 0.6849], ["Pt", "4j", 0.0801, 0.5, 0.319]], "relaxed_in": "r²SCAN", "starting_structure": "a calculated one from the Open Quantum Materials Database"}, "values": {"sites": {"Nb1": {"Vzz_1e21_V_per_m2": 2.8, "asymmetry": 0.26, "isotope": "93Nb", "quadrupole_coupling_size_MHz": 21.7, "highest_NQR_line_MHz": 3.59}, "Nb2": {"Vzz_1e21_V_per_m2": -2.08, "asymmetry": 0.98, "isotope": "93Nb", "quadrupole_coupling_size_MHz": 16.1, "highest_NQR_line_MHz": 2.46}, "Ru": {"Vzz_1e21_V_per_m2": -6.42, "asymmetry": 0.24, "isotope": "101Ru", "quadrupole_coupling_size_MHz": 71.4, "highest_NQR_line_MHz": 21.2}, "Pt": {"Vzz_1e21_V_per_m2": 6.36, "asymmetry": 0.92, "Vzz_axis": "along b (towards a neighbouring Pt)"}}}, "ground_state": {"method": "r²SCAN", "program": "dft", "energy_above_hull_meV_per_atom": 79, "magnetic_order": "antiferromagnetic", "kind_of_order_is_decided_in_this_method": false}, "notes_on_the_results": {"notes": ["By Löwdin's projections in the DFT code, Pt's d orbitals hold 8.83 electrons, and dxy + dx²−y² − (dxz + dyz)/2 − dz² is +0.03, with z along the axis of Vzz. These counts move charge from anions to cations, so they compare only between sites with like neighbours, and to about 0.03 electron. A positive imbalance makes Vzz more positive, but uneven p orbitals, which aren't counted, often outweigh it.", "The gradient at Pt is what is left of large parts that cancel.", "At Nb1, Nb2 and Ru, a coarser mesh of k-points may change the gradient by up to a quarter, or by 0.04 × 10²¹ V/m² where it is small.", "Where the asymmetry is near 1, Vzz's sign and axis say little.", "The remaining notes are on the crystal's structure and ground state.", "The magnetic order is undecided, since the lowest states are too close to rank with confidence. DFT often gives a metal weak moments that the real one lacks, so this one's may not be real."]}, "run_times": {"this_property": ["r²SCAN single point with electric field gradients (24 atoms, 510 k-points, spin-polarised): 6.9 min on 16 vCPUs (Intel Xeon).", "r²SCAN single point with electric field gradients on a coarser k-mesh as a check (24 atoms, 240 k-points, spin-polarised): 86 s on 16 vCPUs (Intel Xeon).", "r²SCAN single point (24 atoms, 240 k-points, spin-polarised): 1.9 min on 16 vCPUs (AMD EPYC).", "Together these used 2.7 vCPU-hours."]}}